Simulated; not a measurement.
{"material": "amorphous Si₃₅Al₃₄La₃₁ oxide", "family": "amorphous high-κ oxides", "design": {"base": "Al", "second": "La", "second_percent": 31, "third": "Si", "third_percent": 35, "fourth": null, "fourth_percent": 0, "nitrogen": 0}, "nominal_atomic_percent": {"Al": 12.71, "La": 11.59, "O": 62.62, "Si": 13.08}, "method": "One cell of this glass, which learned potentials quenched from the melt and DFT then relaxed. One cell's values scatter about the glass's. Springs kept the hot anions from pairing. So fast a quench leaves more disorder than a real glass has, and the composition may really crystallise or unmix. VASP then calculated the cells in r²SCAN+rVV10 at one k-point, without spin. A cell counts as relaxed if no force is over 0.15 eV/Å. A learned potential proposes how the ions follow a strain or a field, and directions in which it slides are pinned. That can leave one cell's modulus a fifth too high. The moduli are Voigt's averages, an upper bound. Neighbours are counted within 1.32 times the cation's usual distance to its three nearest anions, and their means are over the cations. The mean bond length averages each kind of bond's median. The formation energy is from the elements' crystals and molecules, whose runs had their own cutoff and k-meshes, with no correction. The electrons' responses are plain r²SCAN's. The spectrum is of independent electrons on a finer mesh, with the empty bands raised by HSE06's shift. Tauc's line is fitted where α is 30,000 to 200,000 per cm, and no gap is given where it ends well below the cells' lowest transitions. The index is at 633 nm, from ε∞ in a finite field, with that spectrum's dispersion.", "check_against_measurements": {"summary": "Against measurements on dense films and bulk glasses of oxides and oxynitrides, this method's mean error, and its root-mean-square error in a change, were: density 1% low and 5% (45 cases); Young's modulus 18% low and 21% (29 cases); index 1% high and 3% (34 cases); dielectric constant κ 3% low and 37% (76 cases); Tauc gap 13% low and 23% (31 cases, and 1 with no value). Over amorphous materials of all sorts, they were 1% high and 2% for 50 bond lengths, and 1% high and 13% for 53 coordination numbers. No formation energy or thermal conductivity was compared.", "properties": {"density": {"bar": "met", "least_change_taken_as_resolved": "12%"}, "Young's modulus": {"bar": "missed, with an error in a change of 21% (23% among films), against a bar of 11% and 64% for predicting no change", "least_change_taken_as_resolved": "26%"}, "refractive index": {"bar": "missed, with an error in a change of 4.1% among films, against a bar of 3.5% and 19% for predicting no change", "least_change_taken_as_resolved": "7%"}, "dielectric constant κ": {"bar": "missed, with an error in a change of 37% (45% among films), against a bar of 15% and 90% for predicting no change", "least_change_taken_as_resolved": "57%"}, "Tauc gap": {"bar": "missed, with an error in a change of 23%, against a bar of 9% and 39% for predicting no change", "least_change_taken_as_resolved": "26%"}, "mean bond length": {"bar": "missed, with an error in a change of 2.7% among films, against a bar of 2% and 22% for predicting no change", "least_change_taken_as_resolved": "4%"}, "mean coordination number": {"bar": "missed, with an error in a change of 13% (15% among films), against a bar of 10% and 69% for predicting no change", "least_change_taken_as_resolved": "17%"}}}, "atoms_in_the_cell": {"Al": 13, "La": 11, "O": 62, "Si": 13}, "density_g_per_cm3": 4.185, "youngs_modulus_gpa": 101.803, "mean_coordination": 5.27, "mean_bond_length_angstrom": 2.084, "formation_energy_ev_per_atom": -3.33, "static_dielectric_constant": 11.484, "refractive_index": 1.764, "tauc_gap_ev": 6.072, "bulk_modulus_gpa": 80.333, "shear_modulus_gpa": 39.495, "electronic_dielectric_constant": 3.058, "hse06_gap_between_levels_at_gamma_ev": 5.512, "failures": [], "structure_from_the_learned_potential": {"cubic_cell_side_angstrom": 10.888, "positions_angstrom": {"Al": [[2.686, 1.388, 7.645], [7.488, 10.475, 2.796], [8.193, 1.296, 5.232], [9.602, 6.808, 5.975], [1.069, 10.34, 9.366], [9.942, 0.119, 0.758], [3.992, 10.165, 9.41], [6.535, 3.103, 6.113], [5.77, 5.237, 0.491], [6.854, 7.149, 2.382], [1.406, 4.813, 1.988], [1.942, 4.384, 7.697], [6.744, 3.997, 3.349]], "La": [[3.373, 3.503, 4.692], [7.831, 8.675, 10.505], [5.231, 3.106, 8.838], [8.314, 5.291, 8.741], [10.843, 1.757, 3.326], [1.724, 2.109, 0.117], [2.801, 7.589, 6.952], [10.358, 8.375, 2.606], [5.353, 10.85, 6.05], [9.694, 1.379, 7.972], [2.795, 10.248, 2.078]], "O": [[4.186, 4.765, 10.681], [8.532, 4.249, 2.962], [4.872, 2.546, 6.307], [2.677, 2.961, 8.471], [7.617, 2.618, 0.833], [4.166, 7.97, 2.156], [3.846, 8.861, 8.275], [8.138, 0.166, 0.009], [4.815, 9.394, 10.854], [7.186, 0.034, 4.433], [5.889, 1.333, 10.115], [3.956, 6.862, 4.533], [5.921, 7.08, 0.547], [0.272, 3.848, 7.319], [3.763, 1.438, 1.233], [10.147, 2.172, 0.908], [2.809, 5.568, 2.708], [2.57, 1.119, 5.91], [10.568, 0.322, 9.966], [9.619, 0.119, 5.58], [7.391, 1.509, 6.806], [8.058, 6.914, 6.741], [0.96, 9.626, 6.095], [1.571, 3.093, 2.207], [6.707, 4.556, 10.134], [4.152, 0.646, 8.267], [1.826, 8.031, 3.113], [6.848, 4.132, 7.46], [2.513, 10.617, 10.317], [0.007, 7.012, 7.19], [7.22, 8.907, 2.066], [6.545, 7.261, 4.098], [6.276, 5.353, 2.173], [7.246, 2.718, 4.545], [9.638, 2.542, 5.627], [3.245, 7.167, 10.794], [1.622, 4.919, 0.237], [6.691, 9.289, 7.118], [4.335, 0.65, 3.608], [0.937, 3.508, 4.726], [5.277, 3.041, 2.77], [9.799, 8.333, 5.053], [2.785, 4.977, 6.308], [9.865, 5.227, 5.402], [1.432, 10.858, 3.91], [9.096, 2.99, 9.482], [1.176, 0.654, 8.075], [0.802, 0.306, 1.482], [3.38, 9.545, 5.395], [10.811, 5.674, 2.401], [9.505, 7.384, 9.424], [9.178, 0.062, 2.509], [0.999, 8.651, 8.951], [6.755, 7.269, 8.877], [9.762, 9.342, 7.593], [2.402, 5.707, 8.797], [8.569, 6.761, 1.933], [5.758, 4.821, 4.796], [5.459, 6.96, 6.527], [9.915, 9.164, 0.662], [6.291, 0.696, 1.823], [9.305, 4.682, 0.484]], "Si": [[4.524, 7.927, 0.536], [9.035, 3.096, 0.199], [10.208, 9.596, 6.021], [2.84, 5.639, 10.349], [6.735, 7.714, 7.328], [3.124, 7.086, 3.144], [5.512, 6.432, 4.977], [6.963, 1.209, 0.359], [10.515, 8.044, 8.391], [9.273, 5.289, 2.016], [10.623, 3.851, 5.745], [2.119, 10.537, 5.327], [4.895, 1.535, 2.394]]}}, "structure_relaxed_by_dft": {"cubic_cell_side_angstrom": 10.868, "positions_angstrom": {"Al": [[2.648, 1.511, 7.575], [7.481, 10.431, 2.836], [8.125, 1.338, 5.28], [9.646, 6.777, 5.957], [1.173, 10.367, 9.328], [9.945, 0.087, 0.766], [4.247, 10.437, 9.519], [6.433, 3.225, 6.049], [5.75, 5.241, 0.472], [6.803, 7.123, 2.394], [1.372, 4.811, 1.991], [1.926, 4.49, 7.672], [6.718, 4.0, 3.349]], "La": [[3.306, 3.547, 4.673], [7.947, 8.501, 10.581], [5.277, 3.023, 8.818], [8.348, 5.252, 8.678], [10.8, 1.718, 3.316], [1.686, 2.152, 0.08], [2.97, 7.72, 7.121], [10.373, 8.267, 2.651], [5.326, 10.861, 6.092], [9.629, 1.221, 7.968], [2.803, 10.24, 2.008]], "O": [[4.178, 4.753, 10.63], [8.46, 4.184, 2.854], [4.798, 2.61, 6.274], [2.675, 3.068, 8.443], [7.354, 2.468, 0.438], [4.201, 7.879, 2.232], [4.091, 9.079, 8.36], [8.127, 0.01, 10.848], [4.69, 9.43, 0.178], [7.133, 0.103, 4.43], [5.717, 0.766, 10.021], [3.976, 6.85, 4.589], [5.897, 7.074, 0.531], [0.257, 3.95, 7.317], [3.801, 1.517, 1.18], [9.924, 2.07, 0.891], [2.758, 5.538, 2.778], [2.498, 1.169, 5.848], [10.577, 0.241, 9.947], [9.522, 0.099, 5.613], [7.283, 1.557, 6.837], [8.108, 6.878, 6.732], [0.933, 9.667, 6.113], [1.485, 3.091, 2.186], [6.713, 4.611, 10.09], [4.124, 0.822, 8.179], [1.838, 8.014, 3.145], [6.762, 4.159, 7.464], [2.594, 10.756, 10.275], [0.089, 6.995, 7.147], [7.19, 8.867, 2.114], [6.59, 7.189, 4.123], [6.2, 5.345, 2.18], [7.258, 2.77, 4.567], [9.61, 2.516, 5.69], [3.219, 7.158, 10.838], [1.612, 4.925, 0.246], [6.797, 9.298, 6.984], [4.273, 0.619, 3.554], [0.904, 3.484, 4.723], [5.301, 3.012, 2.8], [9.79, 8.311, 5.05], [2.778, 5.036, 6.273], [9.816, 5.199, 5.343], [1.401, 10.781, 3.869], [9.066, 2.93, 9.357], [1.176, 0.745, 8.072], [0.817, 0.387, 1.453], [3.36, 9.555, 5.455], [10.727, 5.642, 2.339], [9.649, 7.284, 9.437], [9.169, 0.005, 2.512], [1.114, 8.669, 8.895], [6.858, 7.333, 8.863], [9.771, 9.281, 7.617], [2.394, 5.789, 8.794], [8.494, 6.714, 1.814], [5.779, 4.8, 4.852], [5.506, 6.974, 6.567], [10.022, 9.109, 0.723], [6.278, 0.643, 1.82], [9.212, 4.571, 0.408]], "Si": [[4.503, 7.917, 0.602], [8.874, 2.993, 0.09], [10.169, 9.571, 6.029], [2.832, 5.643, 10.34], [6.82, 7.745, 7.302], [3.127, 7.054, 3.208], [5.525, 6.42, 5.024], [6.844, 0.933, 0.269], [10.603, 8.001, 8.38], [9.2, 5.235, 1.913], [10.583, 3.839, 5.759], [2.089, 10.537, 5.305], [4.892, 1.527, 2.382]]}}, "run_times": ["melt and quench on the learned potential PET-MAD-S 1.6 (99 atoms): 8,271 s on 4 vCPUs (AMD EPYC).", "r²SCAN+rVV10 relaxation in VASP, 6 runs (99 atoms): 288 to 1,444 s each on 16 vCPUs (AMD EPYC, Intel Xeon).", "r²SCAN response to a field in VASP, 4 runs (99 atoms): 1,166 to 2,771 s each on 16 vCPUs (AMD EPYC, Intel Xeon).", "r²SCAN+rVV10 force constants in VASP, 4 runs (99 atoms): 640 to 1,504 s each on 16 vCPUs (AMD EPYC, Intel Xeon).", "r²SCAN+rVV10 elastic constants in VASP, 6 runs (99 atoms): 981 to 2,407 s each on 16 vCPUs (AMD EPYC, Intel Xeon).", "HSE06 levels in VASP, 4 runs (99 atoms): 160 to 325 s each on 16 vCPUs (AMD EPYC, Intel Xeon).", "r²SCAN optical spectrum in VASP, 4 runs (99 atoms): 709 to 937 s each on 16 vCPUs (AMD EPYC).", "melt and quench on the learned potential PET-MAD-S 1.6 (with VASP's single points, to correct its pressure), 5 runs (99 atoms): 7,376 to 8,951 s each on 4 vCPUs (AMD EPYC).", "r²SCAN response to a field in VASP (again, by damped steps, as the Born charges had missed their sum rule) (99 atoms): 2,907 s on 16 vCPUs (AMD EPYC)."]}